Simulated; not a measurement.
{"formula": "MnGaIrO6", "space_group": "C2/c", "property": "electric field gradients and quadrupole couplings", "method": {"name": "r²SCAN+U (U = 1.7 eV on Mn)", "program": "dft", "known_error": "These runs use the DFT code's usual PAW data, as the ground state did."}, "notes": ["The gradients are for atoms at rest. Vzz is the tensor's principal value of largest size. A coupling is the size of eQVzz/h, for the isotope's tabulated quadrupole moment Q (Stone, IAEA, INDC(NDS)-0833, 2021). A site's number counts its element's sites in the structure's order.", "Spin–orbit coupling is left out, which can move the gradients at and beside Ir. In our tests it moved some heavy elements' by next to nothing, and Bi's in Bi₂Se₃ by over half.", "The gradients are those of the magnetic state, whose order, uneven filling of the orbitals or slight distortion can give a site a gradient or an asymmetry that the structure's symmetry forbids. Where it makes a site's atoms differ, the largest is given. An NQR line leaves out the hyperfine field of that order, which would split it.", "The gradient at Ir depends on how its open d shell is filled, which spin–orbit coupling, left out here, can change. In our tests on four salts of Fe with nearly degenerate d orbitals, the splittings were mostly 1.6 to 3 times too large.", "The remaining notes are on the crystal's structure and ground state.", "The ground state's band edges weren't searched for again with spin–orbit coupling, so its gap with that may be too wide. The ground state's two gaps alone don't show whether spin–orbit coupling has inverted the bands.", "The magnetic orders were compared without spin–orbit coupling, which is strong on Ir, and can change which is lowest.", "r²SCAN+U can choose the wrong magnetic order, or give one to a crystal that really has none.", "With a U, an order of the d orbitals can distort a crystal far more than it really does."], "caution": "Some of these results are doubtful; see the notes after them.", "values": {"sites": {"Mn": {"Vzz_1e21_V_per_m2": -1.88, "asymmetry": 0.85, "isotope": "55Mn", "quadrupole_coupling_size_MHz": 15.0, "highest_NQR_line_MHz": 4.07}, "Ga": {"Vzz_1e21_V_per_m2": 1.34, "asymmetry": 0.71, "isotope": "69Ga", "quadrupole_coupling_size_MHz": 5.56, "highest_NQR_line_MHz": 3.01}, "Ir": {"Vzz_1e21_V_per_m2": 9.45, "asymmetry": 0.92, "Vzz_axis": "at 76° to its shortest bond (to O)", "isotope": "191Ir", "quadrupole_coupling_size_MHz": 186, "highest_NQR_line_MHz": 105}, "O1": {"Vzz_1e21_V_per_m2": 4.97, "asymmetry": 0.36, "isotope": "17O", "quadrupole_coupling_size_MHz": 3.08, "highest_NQR_line_MHz": 0.901}, "O2": {"Vzz_1e21_V_per_m2": -7.82, "asymmetry": 0.71, "isotope": "17O", "quadrupole_coupling_size_MHz": 4.84, "highest_NQR_line_MHz": 1.34}, "O3": {"Vzz_1e21_V_per_m2": -8.81, "asymmetry": 0.79, "isotope": "17O", "quadrupole_coupling_size_MHz": 5.45, "highest_NQR_line_MHz": 1.49}}}, "structure": {"cell": {"a": 5.106, "b": 8.469, "c": 8.593, "beta": 93.52}, "sites": [["Mn", "4a", 0, 0, 0], ["Ga", "4e", 0, 0.3276, 0.25], ["Ir", "4e", 0, 0.6636, 0.25], ["O", "8f", 0.1385, 0.497, 0.6272], ["O", "8f", 0.1604, 0.1696, 0.6306], ["O", "8f", 0.1647, 0.1673, 0.1265]], "relaxed_in": "r²SCAN+U (U = 1.7 eV on Mn)", "starting_structure": "a calculated one from the Alexandria database"}, "ground_state": {"method": "r²SCAN+U", "program": "dft", "energy_above_hull_meV_per_atom": 135, "magnetic_order": "antiferromagnetic"}, "notes_on_the_results": {"notes": ["By Löwdin's projections in the DFT code, Ir's d orbitals hold 6.63 electrons, and dxy + dx²−y² − (dxz + dyz)/2 − dz² is −0.06, with z along the axis of Vzz. These counts move charge from anions to cations, so they compare only between sites with like neighbours, and to about 0.03 electron. A positive imbalance makes Vzz more positive, but uneven p orbitals, which aren't counted, often outweigh it.", "The gradient at Ir is less sure than the known error says.", "Where the asymmetry is near 1, Vzz's sign and axis say little.", "The remaining notes are on the crystal's structure and ground state.", "The crystal's relaxation began in space group P-31c with 18 atoms in the primitive cell, and didn't keep that symmetry.", "Against the structure on which the magnetic orders were first compared, the lowest one's relaxation strains the crystal by up to 5.6% and shifts atoms by up to 0.13 Å.", "The electrons with a U may settle in several states, and this is the lowest that a search found in this cell.", "The crystal has moments on Ir, which has no U, and in our tests on such compounds so narrow a gap in r²SCAN+U was typically a seventh of HSE06's."]}, "run_times": {"this_property": ["r²SCAN+U single point with electric field gradients (36 atoms, 300 k-points, spin-polarised): 2.5 min on 16 vCPUs (Intel Xeon).", "r²SCAN+U single point (36 atoms, 300 k-points, spin-polarised): 2.0 min on 16 vCPUs (AMD EPYC).", "Together these used 72 vCPU-minutes."]}}